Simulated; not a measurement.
{"formula": "BaCaBr4", "space_group": "P2/c", "property": "Bader charges", "method": {"name": "r²SCAN+rVV10, with Bader's analysis of the density", "program": "our DFT code", "known_error": "In our tests on over 100 crystals, our DFT code's and VASP's mean charges of an element differed by 0.01 e in the median, and by about 0.3 e at most, in perchlorates, where our DFT code's match a calculation with all the electrons."}, "notes": ["A Bader charge is not an oxidation state: in a salt it's usually smaller, and in an alloy it also counts how the atoms share the space.", "Our own script averages the atoms' charges, and gives any maximum of the density on a bond between two like atoms of a non-metal or metalloid to those atoms.", "The remaining notes are on the crystal's structure and ground state.", "The gap of a halide in r²SCAN+rVV10 is typically 25 to 35% too narrow, by our tests."], "values": {"mean_charges_e": {"Ba": 1.58, "Ca": 1.57, "Br": -0.79}, "mean_basin_volumes_Å3": {"Ba": 27.3, "Ca": 14.2, "Br": 40.9}}, "structure": {"cell": {"a": 7.335, "b": 7.593, "c": 7.608, "beta": 100.41}, "sites": [["Ba", "2e", 0, 0.2311, 0.25], ["Ca", "2f", 0.5, 0.6703, 0.25], ["Br", "4g", 0.2549, 0.0631, 0.5971], ["Br", "4g", 0.2538, 0.4404, 0.9904]], "relaxed_in": "r²SCAN+rVV10", "starting_structure": "a calculated one from the Alexandria database"}, "ground_state": {"method": "r²SCAN+rVV10", "program": "our DFT code", "energy_above_hull_meV_per_atom": 27, "magnetic_order": "none"}, "run_times": {"this_property": ["Our DFT code, r²SCAN+rVV10 single point with Bader charges (12 atoms, 90 k-points): 10 s on 16 vCPUs (Intel Xeon)."]}}